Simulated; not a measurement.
{"formula": "Y3Pd3Al2", "space_group": "P6_3/mcm", "property": "relaxed structure and formation energy", "method": {"name": "r²SCAN", "program": "dft", "known_error": "On alloys and other crystals with few anions or none in our tests, it missed measured formation enthalpies by 0.05 eV per atom and volumes by 1.5% on average. Its competing phases and elements may have used any of our builds. Put on one zero, their energies agreed within 0.13 meV per atom in nine of ten, but about one magnetic run in fifty ended in another state."}, "notes": ["A learned potential took the relaxation's first steps, and DFT finished it. No distortion of lower symmetry was looked for, except any that an order of spins or orbitals brings, so the crystal may be unstable against one.", "The hull is built from a list of measured and predicted phases of these elements, in the same method. Most of those were relaxed by a learned potential and then loosely by DFT, which in a few left the potential's cell as it was.", "In our tests the cohesive energies of 22 transition metals missed by 0.4 eV per atom on average, and a compound carries its elements' errors in proportion.", "The states at the Fermi level are averaged over about 0.1 eV.", "The formation energy is relative to hcp Y (ferromagnetic in r²SCAN, unlike the real metal; the moments lower that metal by about 40 meV per Y atom), fcc Pd (ferromagnetic in r²SCAN, unlike the real metal; the moments lower that metal by about 10 meV per Pd atom) and fcc Al.", "Our list of phases has no other structure of this formula, so none was compared."], "values": {"formation_energy_eV_per_atom": -0.825, "energy_above_hull_meV_per_atom": 92, "cohesive_energy_eV_per_atom": 4.81, "band_gap_eV": 0.0, "states_at_fermi_level_per_eV_per_atom": 0.58, "unenhanced_sommerfeld_coefficient_mJ_per_K2_per_mol_of_atoms": 1.36, "density_g_per_cm3": 6.54, "volume_Å3_per_atom": 20.3, "magnetic_order": "none", "dimensions_of_bonding": 3, "is_polar": false, "nearest_neighbours_Å": {"Y–Pd": 2.7, "Al–Al": 2.8}, "neighbours": {"Y": "5 Pd (1 at 2.70, 2 at 2.90 and 2 at 3.01 Å), 4 Al at 3.34 Å and 4 Y at 3.55 Å", "Pd": "5 Y (1 at 2.70, 2 at 2.90 and 2 at 3.01 Å), 4 Al at 2.86 Å and 2 Pd at 3.22 Å", "Al": "2 Al at 2.80 Å, 6 Pd at 2.86 Å and 6 Y at 3.34 Å"}, "lowest_mixture_of_other_formulas": [{"formula": "YPdAl", "space_group": "Pnma", "share_of_atoms": 0.75, "formation_energy_eV_per_atom": -0.916, "structure_is_from": "the Materials Project"}, {"formula": "YPd", "space_group": "Cmcm", "share_of_atoms": 0.25, "formation_energy_eV_per_atom": -0.921, "structure_is_from": "the Materials Project"}], "energy_above_that_mixture_meV_per_atom": 92}, "structure": {"cell": {"a": 8.18, "c": 5.604}, "sites": [["Y", "6g", 0.2671, 0, 0.25], ["Pd", "6g", 0.5971, 0, 0.25], ["Al", "4d", "1/3", "2/3", 0]], "relaxed_in": "r²SCAN", "before_relaxation": {"source": "a calculated one from the Alexandria database", "space_group": "P6_3/mcm", "cell": {"a": 8.236, "c": 5.601}, "sites": [["Y", "6g", 0.2635, 0, 0.25], ["Pd", "6g", 0.5964, 0, 0.25], ["Al", "4d", "1/3", "2/3", 0]]}}, "notes_on_the_results": {"notes": ["No lower state came from starting with parallel or opposed spins."]}, "run_times": {"relaxation_and_ground_state": ["The learned potential PET-MAD, first guess at the structure, which DFT may not use (16 atoms): 9 s on 4 vCPUs (AMD EPYC).", "r²SCAN single point, 9 runs (16 atoms): from 14 s (175 k-points, light settings) to 47 s (175 k-points, spin-polarised, light settings) on 4 vCPUs (Intel Xeon), summing to 4.4 min.", "r²SCAN single point, 4 runs (spin-polarised, light settings): from 24 s (16 atoms, 175 k-points) to 1.9 min (32 atoms, 100 k-points) on 16 vCPUs (Intel Xeon), summing to 3.6 min.", "r²SCAN relaxation (16 atoms, 175 k-points, 5 steps): 9 s on 16 vCPUs (Intel Xeon).", "r²SCAN single point with band energies (16 atoms, 175 k-points, bands at 78 k-points): 12 s on 16 vCPUs (Intel Xeon).", "Together these used 82 vCPU-minutes."]}}